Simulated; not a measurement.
{"molecule": "RhCp(CO)(thf)", "what": "The cross section and rate for the ionisation of carbonyl(cyclopentadienyl)(tetrahydrofuran)rhodium by electrons, with its polarisability, in the gas", "formula": "C10H13O2Rh", "ligands": {"Cp": "cyclopentadienyl", "CO": "carbonyl", "thf": "tetrahydrofuran"}, "about": "Each species is calculated as one molecule in vacuum, in its lowest form found. Molecules are chosen to fill series, and some have never been made.", "series": ["The ions of MCp(CO)(thf), in the gas", "The ions of RhCp(CO)L (L neutral), in the gas"], "method": {"structure": "The lowest form found of the neutral, a singlet, from starts that the learned potential OrbMol-v2 proposed. It was relaxed in ωB97X-D3(BJ), in PySCF.", "cross_section": "The binary-encounter-Bethe (BEB) model of Kim and Rudd (Phys. Rev. A 50, 3954), a formula with no fitted constant, on the binding and kinetic energies of Hartree–Fock orbitals from PySCF 2.15.1. Those are in def2-TZVP. The level with the largest share (87%) of the orbital that ωB97X-D3(BJ)'s ion lacks is moved to ωB97M-V's vertical ionisation energy, as is any that lies above that, and the others keep Hartree–Fock's energies, which are often too deep. The rates depend strongly on those levels, so they're rougher than the peak. It's the total over all the ions that a collision gives, but leaves out excitation followed by autoionisation. Orbitals of like energies are listed together. Atoms beyond Ne have that basis uncontracted, and SBKJC core potentials, after Huo and Kim (Chem. Phys. Lett. 319, 576). Ionisation from those cores is left out.", "on_G₀W₀'s_levels": "The same sum, on ωB97X-D3(BJ)'s orbitals in that basis, with their binding energies from PySCF's G₀W₀ (density-fitted, by analytic continuation), and with no level moved. Each estimates a band of the photoelectron spectrum, without spin–orbit coupling, though beyond about 20 eV a real band often breaks up into satellites. Levels that DFT puts deeper than 40 eV only keep DFT's energies, and are marked so. A level's make-up is Löwdin's, in the free atoms' orbitals.", "dipole_and_polarisability": "ωB97M-V without its VV10 term, in PySCF, with all electrons in x2c-TZVPPall and diffuse functions. The polarisability is the electronic part alone, from the dipole in small static fields."}, "checks_against_measurements": ["On 1 measured peak cross section of a transition metal's compound, BEB on Hartree–Fock's levels is off by 0.30 Å² (2.0%), but that is too few to judge. BEB on G₀W₀'s levels is off by 9.7%.", "The rates, and the cross sections away from the peak, aren't checked.", "On 23 measured first photoelectron bands of transition metals' compounds (mostly closed shells), G₀W₀ is off by a mean of 0.25 eV (2.6%) and at most 0.7 eV, which passes the limit of 5% that was set beforehand. Their deeper levels aren't checked.", "On 16 measured polarisabilities (of hydrides, halides, three metallocenes and OsO4), ωB97M-V is off by a mean of 0.31 Å³ (3.6%), which passes the limit of 6% that was set beforehand, as do its trends. It had no case like this one, so this counts as unchecked."], "vertical_ionisation_energy_eV": {"ωB97M-V": 6.32, "PBE0-D3(BJ)": 6.24, "r²SCAN-D4": 6.21, "B2GP-PLYP-D3(BJ)": 6.38}, "Hartree–Fock_orbitals_[binding_eV,kinetic_eV,electrons]": [[6.7, 43.7, 2, "moved to the ionisation energy"], [8.9, 49.2, 2], [9.4, 52.6, 2], [10.1, 70.9, 2], [10.8, 70.3, 2], [10.9, 55.6, 2], [12.7, 49.5, 2], [13.2, 30.4, 2], [13.7, 37.0, 2], [14.0, 35.0, 6], [14.0, 36.7, 2], [14.4, 38.5, 2], [14.8, 41.3, 2], [15.1, 34.5, 2], [15.6, 36.6, 2], [16.3, 51.2, 4], [16.7, 37.9, 2], [17.1, 49.7, 2], [17.5, 37.5, 2], [18.9, 27.0, 2], [19.2, 32.6, 2], [19.6, 35.7, 4], [19.8, 36.2, 2], [21.0, 66.3, 2], [22.5, 38.3, 2], [23.0, 40.7, 2], [25.8, 41.2, 4], [27.6, 40.0, 2], [29.3, 40.1, 2], [31.5, 38.3, 2], [38.6, 66.3, 2], [39.7, 76.8, 2], [63.3, 64.8, 6], [100.7, 43.2, 2], [306.3, 436.0, 20], [560.7, 794.4, 4]], "BEB_cross_section_Å²": {"8 eV": 0.535, "10 eV": 1.34, "12 eV": 2.63, "15 eV": 5.08, "20 eV": 10.8, "30 eV": 20.1, "50 eV": 28.3, "70 eV": 30.4, "100 eV": 30.1, "200 eV": 24.5, "500 eV": 14.7, "1000 eV": 8.99}, "its_peak": {"eV": 80, "Å²": 30.6}, "BEB_rate_coefficient_for_Maxwellian_electrons_m³_per_s": {"kT = 2 eV": {"value": 1.8e-15, "with_the_methods'_highest_and_lowest_ionisation_energies": [1.7e-15, 1.9e-15]}, "kT = 3 eV": {"value": 9.1e-15, "with_the_methods'_highest_and_lowest_ionisation_energies": [8.9e-15, 9.4e-15]}, "kT = 5 eV": {"value": 4.5e-14, "with_the_methods'_highest_and_lowest_ionisation_energies": [4.5e-14, 4.6e-14]}, "kT = 10 eV": {"value": 2.1e-13, "with_the_methods'_highest_and_lowest_ionisation_energies": [2.1e-13, 2.1e-13]}}, "on_G₀W₀'s_levels": {"G₀W₀_levels_[binding_eV,kinetic_eV,electrons,make-up]": [[6.3, 52.7, 2, "54% C 2p, 37% Rh 4d"], [7.2, 63.9, 2, "78% Rh 4d"], [7.9, 69.7, 2, "87% Rh 4d"], [8.5, 65.3, 2, "61% Rh 4d, 20% C 2p"], [9.1, 46.6, 2, "58% C 2p, 29% Rh 4d"], [9.6, 49.2, 2, "50% C 2p, 43% Rh 4d"], [11.2, 52.6, 2, "51% O 2p, 20% C 2p"], [12.5, 31.1, 2, "50% C 2p, 48% H 1s"], [12.7, 37.4, 8, "76% C 2p"], [13.1, 36.6, 2, "77% C 2p"], [13.2, 41.5, 2, "60% C 2p"], [13.6, 36.8, 4, "64% C 2p"], [14.3, 50.9, 4, "58% O 2p, 34% C 2p"], [14.6, 37.2, 2, "51% C 2p, 28% H 1s"], [14.7, 47.1, 2, "36% C 2p, 27% O 2p"], [15.1, 42.3, 2, "42% C 2p, 26% O 2p"], [16.2, 38.9, 2, "48% C 2p, 23% H 1s"], [17.4, 32.0, 6, "50% C 2p, 22% H 1s"], [17.6, 36.4, 2, "48% C 2p, 25% C 2s"], [17.6, 43.1, 2, "39% C 2p, 24% C 2s"], [17.7, 55.3, 2, "29% O 2p, 25% C 2s"], [20.2, 39.8, 2, "30% C 2p, 29% C 2s"], [20.6, 41.5, 2, "31% C 2s, 28% C 2p"], [22.1, 42.1, 4, "55% C 2s, 29% C 2p"], [24.3, 41.4, 2, "53% C 2s, 21% H 1s"], [25.4, 41.6, 2, "54% C 2s"], [26.5, 38.9, 2, "62% C 2s, 25% C 2p"], [32.7, 66.3, 2, "57% O 2s"], [33.1, 77.8, 2, "58% O 2s"], [55.4, 65.3, 4, "99% Rh 4p", "DFT's"], [56.3, 64.8, 2, "97% Rh 4p", "DFT's"], [89.0, 43.8, 2, "96% Rh 4s", "DFT's"], [280.3, 435.5, 20, "99% C 1s", "DFT's"], [524.1, 793.8, 4, "100% O 1s", "DFT's"]], "BEB_cross_section_Å²": {"8 eV": 0.644, "10 eV": 2.14, "12 eV": 3.93, "15 eV": 7.6, "20 eV": 14.9, "30 eV": 25.6, "50 eV": 34.4, "70 eV": 36.4, "100 eV": 35.6, "200 eV": 28.5, "500 eV": 16.9, "1000 eV": 10.3}, "its_peak": {"eV": 75, "Å²": 36.4}, "BEB_rate_coefficient_for_Maxwellian_electrons_m³_per_s": {"kT = 2 eV": 2.5e-15, "kT = 3 eV": 1.3e-14, "kT = 5 eV": 6.3e-14, "kT = 10 eV": 2.7e-13}, "agreement": "Its first level, at 6.25 eV, is 1% below ωB97M-V's vertical ionisation energy without its spin–orbit shift. Its peak is 19% above that on Hartree–Fock's levels, and its rate at kT = 3 eV is 44% above theirs."}, "in_ωB97M-V": {"dipole_moment_D": 4.31, "mean_polarisability_Å³": 22.8}, "atoms_in_ωB97X-D3(BJ)_Å": "Rh 0.000 0.000 0.000; C 1.360 0.943 1.576; C 0.602 -0.197 2.043; C -0.790 0.184 2.138; C -0.903 1.454 1.553; C 0.427 1.923 1.204; H 2.443 0.999 1.475; H 1.031 -1.116 2.443; H -1.600 -0.429 2.532; H -1.825 2.018 1.409; H 0.653 2.891 0.756; C 0.384 -1.645 -0.695; O 0.621 -2.681 -1.148; C -0.689 1.421 -4.127; C -2.110 0.918 -3.772; C -1.924 0.185 -2.439; O -0.742 0.771 -1.873; C 0.180 0.934 -2.962; H -0.327 1.021 -5.085; H -0.669 2.518 -4.195; H -2.805 1.762 -3.656; H -2.525 0.248 -4.539; H -2.735 0.323 -1.713; H -1.751 -0.896 -2.581; H 0.953 1.639 -2.630; H 0.653 -0.040 -3.175", "run_times": ["ωB97X-D3(BJ) relaxations of a neutral species, with its vibrations, and its single points in four functionals and with spin–orbit coupling, and its ions at that structure, its Hartree–Fock orbitals and its dipole in small fields, in PySCF (26 atoms): 2,584 s on 16 vCPUs (AMD EPYC).", "ωB97X-D3(BJ) single points of a neutral and its cation, with the neutral's Hartree–Fock orbitals and G0W0 levels, in PySCF (26 atoms): 472 s on 16 vCPUs (Intel Xeon)."]}